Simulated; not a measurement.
{"formula": "C7H9NO", "space_group": "Pc", "property": "orbital make-up of the electronic states", "method": {"name": "r²SCAN+rVV10, with Löwdin's projections of the states", "program": "our DFT code", "known_error": "In our tests on 61 crystals, our DFT code and VASP agreed within 0.05 eV on a centre and 1 point on a share nine times in ten, but another choice of orbitals often changes a share by 10 to 60% of itself, and typically moves a centre by 0.1 eV, or by 0.3 for an early metal's d and 0.7 for a metal's p."}, "notes": ["Our DFT code projects the states on free atoms' orbitals, made orthogonal by Löwdin's method, and our own script averages over energy, so counts and shares are approximate.", "A shell's centre is the mean energy of the middle 80% of its filled states, over all its element's atoms, and its marks are the means around their 10% and 90% points. Its count includes its share of the bonds, so a formally empty shell has one too.", "What a shell has below the lowest energy that is counted, as in the 2s bands of N, O and F, is left out, so its count can be short.", "Energies are from the valence-band top, and states are counted down to −12 eV. A shell may have gaps between its marks, so its centre is a mean and needn't be a level. Weight in a distant band can pull a mark far out, and the centre too.", "The shares of the highest filled and the lowest empty state are means over any states that are degenerate with them. Those within 0.3 eV can differ, since a flatter band nearby can outweigh that state.", "The rest of the states lies in shells that aren't named, such as most elements' outer s, or in no orbital, as between the atoms.", "The remaining notes are on the crystal's structure and ground state.", "In a crystal of molecules, the gap in r²SCAN+rVV10 was typically 35 to 45% narrower than by G₀W₀ in our tests."], "values": {"filled_shells": {"C 2p": {"electrons_per_atom": 2.8, "centre_eV": -4.92, "lower_mark_eV": -9.2, "upper_mark_eV": -0.9}, "H 1s": {"electrons_per_atom": 0.6, "centre_eV": -5.95, "lower_mark_eV": -9.7, "upper_mark_eV": -3.4}, "O 2p": {"electrons_per_atom": 4.7, "centre_eV": -5.05, "lower_mark_eV": -9.7, "upper_mark_eV": -1.3}, "N 2p": {"electrons_per_atom": 4.0, "centre_eV": -5.67, "lower_mark_eV": -9.2, "upper_mark_eV": -1.1}}, "shares_within_0.3_eV_of_the_valence_band_top_percent": {"C 2p": 68, "N 2p": 15, "O 2p": 10, "H 1s": 4, "the rest": 2}, "shares_within_0.3_eV_of_the_conduction_band_bottom_percent": {"C 2p": 82, "H 1s": 4, "O 2p": 2, "N 2p": 1, "the rest": 11}, "shares_of_the_highest_filled_state_percent": {"C 2p": 69, "O 2p": 13, "N 2p": 12, "H 1s": 4, "the rest": 2}, "shares_of_the_lowest_empty_state_percent": {"C 2p": 83, "O 2p": 3, "H 1s": 2, "N 2p": 1, "the rest": 12}}, "structure": {"cell": {"a": 5.483, "b": 7.705, "c": 7.733, "beta": 111.73}, "sites": [["C", "2a", 0, 0.1294, 0], ["C", "2a", 0.0461, 0.2997, 0.748], ["C", "2a", 0.255, 0.1743, 0.1168], ["C", "2a", 0.2974, 0.3442, 0.8683], ["C", "2a", 0.4043, 0.2833, 0.0503], ["C", "2a", 0.8977, 0.1911, 0.8172], ["C", "2a", 0.9344, 0.3617, 0.5507], ["H", "2a", 0.056, 0.4633, 0.5266], ["H", "2a", 0.2358, 0.0413, 0.3397], ["H", "2a", 0.4141, 0.4272, 0.8156], ["H", "2a", 0.4875, 0.1765, 0.3956], ["H", "2a", 0.6034, 0.3173, 0.139], ["H", "2a", 0.5637, 0.0659, 0.7552], ["H", "2a", 0.7359, 0.4129, 0.5157], ["H", "2a", 0.9219, 0.2558, 0.4528], ["H", "2a", 0.8805, 0.0468, 0.0507], ["O", "2a", 0.6555, 0.1469, 0.6977], ["N", "2a", 0.3678, 0.0984, 0.2941]], "relaxed_in": "r²SCAN+rVV10", "starting_structure": "a measured one from the Crystallography Open Database"}, "ground_state": {"method": "r²SCAN+rVV10", "program": "our DFT code", "energy_above_hull_meV_per_atom": 125, "magnetic_order": "none"}, "notes_on_the_results": {"notes": ["The remaining notes are on the crystal's structure and ground state.", "Its volume ends 6% smaller than in the measured structure from which it began. The calculation leaves out thermal and zero-point expansion."]}, "run_times": {"this_property": ["Our DFT code, r²SCAN+rVV10 single point with density of states (36 atoms, 80 k-points, 704-point k-mesh for the density of states): 58 s on 16 vCPUs (AMD EPYC)."]}}